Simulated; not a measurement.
{"series": "Exchange of Cl in MoOCl3 with a co-reactant, in the gas", "what_changes": "the co-reactant", "about": "These values are gathered from the members' own records, and the series may have further members that aren't given here. A pair of members is compared in the methods that have both. The methods disagree on it if two put it in opposite orders, each by more than any stated margin, and it's otherwise too close to tell if one is within that margin. Signs are counted likewise. A percentage is null where the mean size is within the margin. Agreement between methods doesn't show that they're right.", "quantities": [{"quantity": "the reaction's enthalpy at 298 K, in kJ/mol", "methods_and_checks": ["Single points, in Gaussian bases, on PBE0-D3(BJ) structures, with shared vibrational and spin–orbit terms. CCSD(T) is in a triple-zeta basis, with MP2's correction to quadruple zeta. A member may never have been made. The check that follows covers only the members that are marked as within it. On 30 measured exchange enthalpies (nearly all the mean, per ligand, of replacing all of a centre's halides, methyls or hydrides with HF or water), ωB97M-V is off by a mean of 5 kJ/mol (11%), and passes the marks that were set beforehand."], "members": [{"member": "H2, which leaves H on the centre and gives H–Cl", "ωB97M-V": 72.6, "PBE0-D3(BJ)": 79.7, "r²SCAN-D4": 93.6, "ωB97M(2)": 81.0, "CCSD(T)": 71.7}, {"member": "SiH4, which leaves H on the centre and gives SiH3–Cl", "ωB97M-V": -1.2, "PBE0-D3(BJ)": 7.9, "r²SCAN-D4": 16.1, "ωB97M(2)": 9.0, "CCSD(T)": -1.0}, {"member": "NH3, which leaves NH2 on the centre and gives H–Cl", "ωB97M-V": 33.2, "PBE0-D3(BJ)": 37.0, "r²SCAN-D4": 40.6, "ωB97M(2)": 37.8, "CCSD(T)": 32.3}], "agreement": {"margin": 4.0, "all methods": {"on_each_member's_sign": {"agree": 2, "disagree": 0, "too_close_to_tell": 1}, "on_each_pair's_order": {"agree": 3, "disagree": 0}}, "PBE0-D3(BJ) against ωB97M-V": {"on_each_member's_sign": {"agree": 2, "disagree": 0, "too_close_to_tell": 1}, "on_each_pair's_order": {"agree": 3, "disagree": 0}, "mean_difference": 6.67, "mean_absolute_difference_as_percent_of_the_mean_size": 18.7, "mean_absolute_difference_in_changes_between_members_as_percent_of_their_mean_size": 7.2}, "r²SCAN-D4 against ωB97M-V": {"on_each_member's_sign": {"agree": 2, "disagree": 0, "too_close_to_tell": 1}, "on_each_pair's_order": {"agree": 3, "disagree": 0}, "mean_difference": 15.2, "mean_absolute_difference_as_percent_of_the_mean_size": 42.7, "mean_absolute_difference_in_changes_between_members_as_percent_of_their_mean_size": 18.4}, "ωB97M(2) against ωB97M-V": {"on_each_member's_sign": {"agree": 2, "disagree": 0, "too_close_to_tell": 1}, "on_each_pair's_order": {"agree": 3, "disagree": 0}, "mean_difference": 7.73, "mean_absolute_difference_as_percent_of_the_mean_size": 21.7, "mean_absolute_difference_in_changes_between_members_as_percent_of_their_mean_size": 7.6}, "CCSD(T) against ωB97M-V": {"on_each_member's_sign": {"agree": 2, "disagree": 0, "too_close_to_tell": 1}, "on_each_pair's_order": {"agree": 3, "disagree": 0}, "mean_difference": -0.533, "mean_absolute_difference_as_percent_of_the_mean_size": 1.9, "mean_absolute_difference_in_changes_between_members_as_percent_of_their_mean_size": 1.5}}}, {"quantity": "the saddle point's enthalpy over the separate reactants at 298 K, in kJ/mol", "methods_and_checks": ["Single points, in Gaussian bases, on PBE0-D3(BJ) structures, with shared vibrational and spin–orbit terms. CCSD(T) is in a triple-zeta basis, with MP2's correction to quadruple zeta. A member may never have been made. The check that follows covers only the members that are marked as within it. A check on 9 measured activation energies (of β-hydride elimination from alkyls of B, Al and Ga, and of the decay of SiH4, Si2H6 and GeH4) missed its marks, as only 5 gave a saddle in PBE0. With ωB97M-V added for such saddles, 9 of the same cases give one, and ωB97M-V is off by a mean of 10 kJ/mol (6.3%), and most on Si2H6, whose saddle lies under its products. Its changes between like molecules are 83% off, and too few are clear for a verdict. Any complex of the two reactants isn't calculated here. Where a Lewis acid meets a base such as NH3 or H2O, the barrier from their complex can be higher by 100 kJ/mol or more."], "members": [{"member": "H2, which leaves H on the centre and gives H–Cl", "ωB97M-V": 95.9, "PBE0-D3(BJ)": 91.9, "r²SCAN-D4": 101.5, "ωB97M(2)": 100.6, "CCSD(T)": 97.5}, {"member": "SiH4, which leaves H on the centre and gives SiH3–Cl", "ωB97M-V": 50.2, "PBE0-D3(BJ)": 42.0, "r²SCAN-D4": 51.1, "ωB97M(2)": 53.1, "CCSD(T)": 51.0}, {"member": "NH3, which leaves NH2 on the centre and gives H–Cl", "ωB97M-V": 34.2, "PBE0-D3(BJ)": 33.2, "r²SCAN-D4": 34.5, "ωB97M(2)": 36.3, "CCSD(T)": 32.8}], "agreement": {"margin": 4.0, "all methods": {"on_each_member's_sign": {"agree": 3, "disagree": 0}, "on_each_pair's_order": {"agree": 3, "disagree": 0}}, "PBE0-D3(BJ) against ωB97M-V": {"on_each_member's_sign": {"agree": 3, "disagree": 0}, "on_each_pair's_order": {"agree": 3, "disagree": 0}, "mean_difference": -4.4, "mean_absolute_difference_as_percent_of_the_mean_size": 7.3, "mean_absolute_difference_in_changes_between_members_as_percent_of_their_mean_size": 11.7}, "r²SCAN-D4 against ωB97M-V": {"on_each_member's_sign": {"agree": 3, "disagree": 0}, "on_each_pair's_order": {"agree": 3, "disagree": 0}, "mean_difference": 2.27, "mean_absolute_difference_as_percent_of_the_mean_size": 3.8, "mean_absolute_difference_in_changes_between_members_as_percent_of_their_mean_size": 8.6}, "ωB97M(2) against ωB97M-V": {"on_each_member's_sign": {"agree": 3, "disagree": 0}, "on_each_pair's_order": {"agree": 3, "disagree": 0}, "mean_difference": 3.23, "mean_absolute_difference_as_percent_of_the_mean_size": 5.4, "mean_absolute_difference_in_changes_between_members_as_percent_of_their_mean_size": 4.2}, "CCSD(T) against ωB97M-V": {"on_each_member's_sign": {"agree": 3, "disagree": 0}, "on_each_pair's_order": {"agree": 3, "disagree": 0}, "mean_difference": 0.333, "mean_absolute_difference_as_percent_of_the_mean_size": 2.1, "mean_absolute_difference_in_changes_between_members_as_percent_of_their_mean_size": 4.9}}}]}